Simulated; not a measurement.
{"formula": "Li4Be3(PO4)3I", "space_group": "P-43n", "property": "relaxed structure and formation energy", "method": {"name": "r²SCAN", "program": "dft", "known_error": "On oxides and halides in our tests, it missed measured formation enthalpies by 0.07 eV per atom and volumes by 1% on average. Its competing phases and elements may have used any of our builds. Put on one zero, their energies agreed within 0.13 meV per atom in nine of ten, but about one magnetic run in fifty ended in another state."}, "notes": ["A learned potential took the relaxation's first steps, and DFT finished it. No distortion of lower symmetry was looked for, except any that an order of spins or orbitals brings, so the crystal may be unstable against one.", "The values with spin–orbit coupling rest on a further run, with no atom moved. All the others leave it out.", "The hull is built from a list of measured and predicted phases of these elements, in the same method. Most of those were relaxed by a learned potential and then loosely by DFT, which in a few left the potential's cell as it was.", "Our list of phases has no other structure of this formula, so none was compared.", "The relaxed crystal is itself among the listed phases, one from the Materials Project.", "The gap in r²SCAN is typically 20 to 30% too narrow, by our tests.", "With spin–orbit coupling a gap in r²SCAN is usually too narrow, so it needn't be nearer the real one than the gap without."], "caution": "Some of these results are doubtful; see the notes after them.", "structure": {"cell": {"a": 8.154}, "sites": [["Li", "8e", 0.195, 0.195, 0.195], ["Be", "6c", 0.25, 0.5, 0], ["P", "6d", 0.25, 0, 0.5], ["O", "24i", 0.0759, 0.3622, 0.646], ["I", "2a", 0, 0, 0]], "relaxed_in": "r²SCAN", "before_relaxation": {"source": "a calculated one from the Materials Project", "space_group": "P-43n", "cell": {"a": 8.245}, "sites": [["Li", "8e", 0.1934, 0.1934, 0.1934], ["Be", "6c", 0.25, 0.5, 0], ["P", "6d", 0.25, 0, 0.5], ["O", "24i", 0.0747, 0.3618, 0.6462], ["I", "2a", 0, 0, 0]]}}, "values": {"formation_energy_eV_per_atom": -2.62, "energy_above_hull_meV_per_atom": 0, "cohesive_energy_eV_per_atom": 5.37, "band_gap_eV": 6.11, "gap_is_direct": true, "least_direct_gap_eV": 6.11, "density_g_per_cm3": 2.86, "volume_Å3_per_atom": 11.78, "magnetic_order": "none", "formation_energy_with_spin_orbit_eV_per_atom": -2.619, "band_gap_with_spin_orbit_eV": 5.85, "least_direct_gap_with_spin_orbit_eV": 5.85, "dimensions_of_bonding": 3, "is_polar": false, "nearest_neighbours_Å": {"P–O": 1.54, "Be–O": 1.62, "Li–O": 1.97, "Li–I": 2.75}, "neighbours": {"Li": "3 O at 1.97 Å and 1 I at 2.75 Å [LiO₃I tetrahedron]", "Be": "4 O at 1.62 Å [BeO₄ tetrahedron]", "P": "4 O at 1.54 Å", "O": "1 P at 1.54 Å, 1 Be at 1.62 Å and 1 Li at 1.97 Å", "I": "4 Li at 2.75 Å"}, "shortest_distances_of_other_pairs_Å": {"Li–Be": 2.99, "Li–P": 2.99}, "lowest_mixture_of_other_formulas": [{"formula": "LiBePO4", "space_group": "R3", "share_of_atoms": 0.913, "formation_energy_eV_per_atom": -2.701, "structure_is_by_analogy": true}, {"formula": "LiI", "space_group": "P6_3mc", "share_of_atoms": 0.087, "formation_energy_eV_per_atom": -1.39, "structure_is_from": "the Materials Project"}], "energy_above_that_mixture_meV_per_atom": -33}, "notes_on_the_results": {"notes": ["Through its 3 O and 1 I, Li shares corners with 3 Li (Li–I–Li 109°), 3 Be and 3 P. Through its 4 O, Be shares corners with 4 Li and 4 P. Through its 4 O, P shares corners with 4 Li and 4 Be.", "The formation energy is relative to bcc Li, hcp Be, black P (measured enthalpies usually start from red P or else from white P, which lies higher), O₂ molecules and solid I₂.", "The competing phase LiI in space group P6_3mc has its ions in tetrahedra, and isn't the usual form, which is rock salt.", "No moments survive from a start with parallel spins.", "The band gap is direct, at Γ."]}, "run_times": {"relaxation_and_ground_state": ["The learned potential PET-MAD, first guess at the structure, which DFT may not use (46 atoms): 16 s on 4 vCPUs (Intel Xeon).", "r²SCAN single point, 2 runs (46 atoms, 3×3×3 k-mesh): 23 s and 50 s (spin-polarised) on 4 vCPUs (Intel Xeon).", "r²SCAN single point (46 atoms, 5×5×5 k-mesh): 20 s on 16 vCPUs (Intel Xeon).", "r²SCAN relaxation (46 atoms, 3×3×3 k-mesh, 4 steps): 13 s on 16 vCPUs (Intel Xeon).", "r²SCAN single point with band energies, 2 runs (46 atoms, 3×3×3 k-mesh, bands at 26 k-points): 15 to 28 s each on 16 vCPUs.", "r²SCAN single point with band energies (46 atoms, 3×3×3 k-mesh, bands at 3 k-points): 27 s on 4 vCPUs (Intel Xeon).", "r²SCAN+SOC single point with band energies, 2 runs (46 atoms, 3×3×3 k-mesh): 13 s (with a search for the band edges over many further k-points) and 39 s (bands at 8 k-points) on 16 vCPUs.", "Together these used 42 vCPU-minutes."]}}